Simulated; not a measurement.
{"material": "amorphous SiO₂/largely crystalline HfO₂ with an oxide layer of 75% Th and 25% Ba", "family": "dipole layers between amorphous silica and largely crystalline hafnia", "design": {"dopant": "Th", "codopant": "Ba", "share": 25}, "added_cations_1e14_per_cm2": {"Ba": 1.81, "Th": 5.44}, "method": "Learned potentials made this structure. NEP89 quenched the two films, and PET-MAD relaxed them, and then, with every mass set to 25 u, melted the middle of the stack at 5000 K, held it at 3200 K for 4.5 ps, cooled it to 1400 K in 9 ps and then to 100 K, and relaxed it. r²SCAN at 500 eV (PAW, Γ point, dipole correction) then relaxed it for up to 12 steps, towards 0.12 eV/Å. Atoms tagged 0 stayed where the potentials put them, and those tagged 2 moved as one body. The undoped stacks' and crystalline oxides' values were calculated beforehand in the DFT code, with the same PAW files. A threshold shift is the vacuum step of a blank, which is the same stack with a layer of HfO₂, less this stack's.", "check_against_measurements": "This method missed its check: for six elements, differences between mean shifts were 0.32 V off, where 0.25 was allowed and predicting no change gives 0.44. That supports a large change's direction, and not its size. The other quantities are unchecked. No measured shift was compared for Ba. No measured shift was compared for Th.", "limits": "There is no silicon channel, gate metal or fixed charge, and the layer was put at the interface by hand. The potentials have no explicit long-range electrostatics. PET-MAD's energies favour large dipoles more than r²SCAN's do, so it probably exaggerates differences between layers. The slab's free faces can set its gap. The melt's height is fixed by an assumed volume for each oxide, which the added thickness mostly repeats.", "note": "This is one small glass. Its step scatters from glass to glass by 0.6 to 1.2 V, depending on the layer, so only the mean of many is a prediction. A state's shares are as the DFT code divides it among the atoms, and another division would give other shares.", "zero_of_the_shifts": "The blank only adds HfO₂ to HfO₂, which should shift nothing, yet its vacuum step lies 0.26 ± 0.05 V from that of the stack with no layer, for an unknown cause. So the zero of these shifts is unsure by about that much, and those from the blank were mostly more negative than the measured ones.", "threshold_shift_of_all_cells_V": {"mean": -0.793, "standard_error": 0.072, "cells": 128, "mean_from_the_stack_with_no_layer": -0.529}, "r2SCAN": {"vacuum_step_hafnia_less_silica_eV": -1.997, "slab_gap_eV": 4.164, "highest_filled_state_shares": {"O": 0.95, "Si": 0.03, "Hf": 0.01, "Th": 0.01, "Ba": 0.0}, "lowest_empty_state_shares": {"O": 0.4, "Si": 0.0, "Hf": 0.6, "Th": 0.0, "Ba": 0.0}, "threshold_shift_V": 0.307, "largest_force_left_eV_per_angstrom": 0.082, "dopants": {"Ba": {"effective_coordination_number": 6.23, "oxygen_bond_angstrom": 2.732, "share_of_its_oxygens_on_Si": 0.31, "share_of_its_oxygens_on_Hf": 0.77}, "Th": {"effective_coordination_number": 5.49, "oxygen_bond_angstrom": 2.316, "share_of_its_oxygens_on_Si": 0.33, "share_of_its_oxygens_on_Hf": 0.59}}, "Si_O_Si_bridges": 42, "oxygens_on_one_Si": 12, "O_O_bonds": 0}, "structure_from_the_learned_potentials": {"cell_angstrom": [10.5, 10.5, 30.0], "elements": "O O O O O O O O O Si O O Si Si O Si Si Si O O O O O O O Si O O O O O Si O O O O O O O O O O Si Si Si O Si O O O Si O O O Si Si O O Si Si Si O Si O Si Si O O Si O Si Si O Hf O O O O O O O Hf Hf O O O Hf Hf O Hf O O O Hf Hf O Hf O O O Hf O O O O O O Hf O O O O Hf O O Hf O Hf Hf O O O O Hf O Hf O O O O O Hf O Hf Hf O Hf Hf O Hf O Hf O O Th O O O O O O Th O Th Th O Th Th Ba Ba O O O O O O", "tags": "1001000100101011101011011101100011011110001100100000001011101111101100002221211212211121211222111111121212112122211111221221121112222212212221221111111111111111111111", "positions_angstrom": [[2.585, 2.949, 10.097], [7.977, 2.748, 7.011], [0.426, 9.484, 7.593], [8.555, 10.412, 12.0], [2.584, 2.646, 5.883], [4.185, 0.449, 6.344], [9.515, 9.741, 5.406], [1.502, 5.799, 9.913], [2.039, 4.202, 7.91], [7.746, 1.691, 8.206], [3.811, 0.088, 13.206], [6.371, 1.012, 7.75], [2.878, 1.422, 9.566], [0.568, 9.525, 5.967], [6.164, 1.126, 11.764], [5.495, 5.708, 9.688], [1.733, 6.003, 11.479], [9.56, 9.828, 8.381], [6.857, 9.51, 10.322], [1.297, 8.131, 5.469], [8.767, 6.101, 10.163], [4.519, 1.286, 9.586], [8.597, 4.931, 5.769], [8.887, 7.79, 11.985], [7.178, 2.19, 9.684], [3.35, 3.443, 11.448], [0.085, 3.268, 6.381], [8.314, 5.291, 12.614], [5.546, 5.727, 11.324], [8.351, 9.051, 7.626], [9.152, 0.88, 8.211], [5.559, 10.349, 7.002], [4.953, 3.285, 11.098], [7.216, 8.913, 16.142], [2.138, 6.81, 7.645], [2.338, 0.576, 10.916], [9.805, 9.354, 9.923], [10.356, 9.708, 15.202], [2.809, 4.865, 11.946], [9.245, 4.48, 8.353], [2.243, 1.184, 8.036], [7.773, 6.522, 7.72], [9.184, 6.226, 11.681], [6.946, 10.199, 11.798], [9.147, 3.828, 6.845], [1.614, 5.299, 5.587], [5.739, 1.985, 10.453], [8.038, 7.598, 5.384], [1.598, 0.23, 5.634], [6.657, 4.666, 8.98], [1.607, 3.85, 6.391], [4.051, 5.562, 8.903], [10.165, 6.702, 6.749], [6.602, 9.758, 5.863], [0.875, 9.548, 13.928], [1.216, 6.734, 6.31], [1.329, 0.654, 13.594], [3.69, 3.205, 17.095], [5.581, 8.701, 9.663], [2.69, 1.112, 6.466], [2.186, 3.699, 17.171], [2.307, 7.372, 11.945], [9.53, 9.213, 11.511], [4.44, 8.763, 10.766], [2.619, 0.905, 12.534], [8.066, 5.465, 8.901], [6.033, 7.188, 9.353], [0.337, 9.217, 12.444], [8.619, 6.443, 6.348], [5.19, 9.317, 8.234], [2.451, 5.576, 8.658], [8.099, 9.102, 6.014], [5.532, 3.884, 22.799], [4.062, 7.385, 24.186], [2.767, 2.138, 24.561], [6.193, 3.72, 14.086], [5.209, 9.134, 24.612], [7.001, 3.888, 18.67], [9.387, 3.714, 15.36], [8.062, 3.886, 22.609], [4.779, 10.487, 17.72], [6.649, 5.634, 23.09], [1.398, 2.137, 23.086], [9.227, 9.242, 19.847], [6.342, 9.406, 13.063], [7.441, 6.109, 14.966], [1.399, 9.136, 23.084], [2.892, 3.762, 20.536], [10.46, 2.134, 24.613], [2.519, 0.358, 20.473], [1.144, 2.492, 16.757], [2.768, 9.139, 24.559], [2.766, 5.64, 24.56], [4.062, 0.384, 24.189], [8.214, 3.748, 20.252], [9.606, 0.974, 17.444], [5.8, 5.822, 18.968], [1.917, 7.218, 18.767], [4.738, 8.876, 15.232], [3.864, 9.426, 19.982], [5.58, 9.039, 19.008], [2.812, 7.386, 22.602], [8.028, 1.047, 14.866], [5.207, 5.634, 24.612], [4.776, 7.102, 20.125], [8.017, 5.637, 24.565], [6.902, 2.146, 20.832], [6.39, 5.378, 13.158], [0.282, 3.887, 22.8], [9.799, 6.298, 20.146], [0.283, 7.387, 22.799], [10.461, 9.136, 24.612], [9.313, 7.386, 24.192], [1.59, 9.093, 21.039], [9.34, 1.867, 20.183], [0.457, 5.853, 18.566], [9.718, 4.007, 18.84], [2.849, 7.522, 20.483], [4.061, 3.884, 24.19], [8.062, 0.386, 22.607], [1.518, 0.512, 18.787], [8.018, 2.138, 24.566], [8.064, 7.385, 22.607], [0.275, 2.104, 18.764], [1.465, 2.199, 20.932], [6.65, 2.136, 23.092], [9.965, 7.116, 17.35], [3.895, 1.888, 20.246], [1.99, 5.604, 20.917], [2.812, 0.386, 22.603], [5.534, 0.386, 22.8], [9.315, 0.385, 24.19], [0.284, 0.386, 22.796], [1.397, 5.638, 23.086], [5.936, 7.284, 15.855], [5.209, 2.135, 24.616], [6.65, 9.136, 23.089], [8.039, 0.344, 20.49], [5.536, 7.385, 22.798], [9.312, 3.885, 24.193], [8.018, 9.138, 24.564], [8.319, 7.475, 20.52], [2.81, 3.886, 22.605], [10.459, 5.636, 24.614], [8.938, 9.197, 17.502], [7.119, 0.028, 18.736], [7.136, 5.601, 20.734], [6.804, 9.146, 20.971], [0.222, 5.819, 12.106], [4.495, 4.401, 19.548], [4.955, 7.678, 17.656], [10.064, 1.636, 15.258], [1.763, 3.771, 18.818], [5.265, 2.139, 18.489], [4.047, 8.309, 12.916], [5.866, 5.499, 16.957], [7.249, 3.94, 16.02], [5.982, 0.239, 15.077], [10.266, 6.103, 14.891], [2.682, 9.058, 16.962], [5.062, 6.58, 14.101], [1.522, 5.115, 16.73], [6.16, 2.031, 16.452], [2.035, 8.565, 14.385], [2.932, 2.48, 12.677], [7.288, 7.569, 18.782]]}, "structure_after_r2SCAN": {"cell_angstrom": [10.5, 10.5, 30.0], "elements": "O O O O O O O O O Si O O Si Si O Si Si Si O O O O O O O Si O O O O O Si O O O O O O O O O O Si Si Si O Si O O O Si O O O Si Si O O Si Si Si O Si O Si Si O O Si O Si Si O Hf O O O O O O O Hf Hf O O O Hf Hf O Hf O O O Hf Hf O Hf O O O Hf O O O O O O Hf O O O O Hf O O Hf O Hf Hf O O O O Hf O Hf O O O O O Hf O Hf Hf O Hf Hf O Hf O Hf O O Th O O O O O O Th O Th Th O Th Th Ba Ba O O O O O O", "tags": "1001000100101011101011011101100011011110001100100000001011101111101100002221211212211121211222111111121212112122211111221221121112222212212221221111111111111111111111", "positions_angstrom": [[2.599, 2.962, 10.08], [7.977, 2.748, 7.011], [0.426, 9.484, 7.593], [8.487, 10.347, 12.023], [2.584, 2.646, 5.883], [4.185, 0.449, 6.344], [9.515, 9.741, 5.406], [1.47, 5.768, 9.892], [2.039, 4.202, 7.91], [7.746, 1.691, 8.206], [3.754, 0.096, 13.181], [6.371, 1.012, 7.75], [2.874, 1.431, 9.561], [0.568, 9.525, 5.967], [6.133, 1.094, 11.76], [5.492, 5.709, 9.666], [1.661, 5.939, 11.465], [9.56, 9.828, 8.381], [6.812, 9.473, 10.328], [1.297, 8.131, 5.469], [8.745, 6.134, 10.155], [4.512, 1.274, 9.586], [8.597, 4.931, 5.769], [8.962, 7.743, 12.039], [7.18, 2.179, 9.69], [3.367, 3.452, 11.427], [0.085, 3.268, 6.381], [8.227, 5.282, 12.601], [5.492, 5.746, 11.292], [8.351, 9.051, 7.626], [9.152, 0.88, 8.211], [5.559, 10.349, 7.002], [4.968, 3.279, 11.093], [6.983, 8.901, 16.069], [2.138, 6.81, 7.645], [2.299, 0.607, 10.906], [9.755, 9.333, 9.914], [10.203, 9.768, 15.095], [2.814, 4.875, 11.916], [9.245, 4.48, 8.353], [2.243, 1.184, 8.036], [7.773, 6.522, 7.72], [9.153, 6.169, 11.676], [6.881, 10.15, 11.802], [9.147, 3.828, 6.845], [1.614, 5.299, 5.587], [5.734, 1.969, 10.448], [8.038, 7.598, 5.384], [1.598, 0.23, 5.634], [6.657, 4.666, 8.98], [1.607, 3.85, 6.391], [4.051, 5.562, 8.903], [10.165, 6.702, 6.749], [6.602, 9.758, 5.863], [0.783, 9.619, 13.879], [1.216, 6.734, 6.31], [1.286, 0.717, 13.58], [3.328, 3.2, 17.006], [5.545, 8.674, 9.652], [2.69, 1.112, 6.466], [1.826, 3.695, 17.068], [2.123, 7.348, 11.943], [9.496, 9.19, 11.498], [4.367, 8.709, 10.718], [2.575, 0.942, 12.517], [8.066, 5.465, 8.901], [6.032, 7.182, 9.319], [0.335, 9.339, 12.359], [8.619, 6.443, 6.348], [5.19, 9.317, 8.234], [2.451, 5.576, 8.658], [8.099, 9.102, 6.014], [5.146, 3.828, 22.693], [3.676, 7.328, 24.08], [2.38, 2.081, 24.455], [6.025, 3.73, 14.018], [4.823, 9.078, 24.506], [6.616, 3.799, 18.576], [9.123, 3.74, 15.29], [7.675, 3.829, 22.503], [4.426, 10.454, 17.623], [6.262, 5.578, 22.984], [1.012, 2.081, 22.98], [8.858, 9.228, 19.774], [6.232, 9.34, 13.03], [7.246, 6.084, 14.954], [1.013, 9.08, 22.978], [2.501, 3.72, 20.424], [10.074, 2.078, 24.507], [2.101, 0.308, 20.353], [0.808, 2.476, 16.651], [2.381, 9.083, 24.453], [2.379, 5.584, 24.454], [3.676, 0.328, 24.083], [7.816, 3.687, 20.145], [9.242, 1.014, 17.287], [5.425, 5.784, 18.878], [1.618, 7.155, 18.659], [4.518, 8.847, 15.15], [3.451, 9.388, 19.823], [5.222, 8.995, 18.907], [2.426, 7.33, 22.496], [7.745, 1.132, 14.778], [4.821, 5.577, 24.506], [4.426, 7.096, 20.021], [7.63, 5.581, 24.459], [6.508, 2.09, 20.762], [6.286, 5.385, 13.132], [-0.104, 3.83, 22.694], [9.465, 6.338, 20.041], [-0.103, 7.33, 22.693], [10.074, 9.08, 24.506], [8.927, 7.329, 24.086], [1.208, 9.035, 20.937], [8.934, 1.824, 20.034], [0.114, 5.846, 18.483], [9.335, 4.005, 18.763], [2.494, 7.487, 20.383], [3.675, 3.827, 24.084], [7.676, 0.33, 22.501], [1.078, 0.445, 18.679], [7.632, 2.081, 24.46], [7.677, 7.328, 22.501], [-0.11, 2.088, 18.636], [1.056, 2.149, 20.828], [6.263, 2.08, 22.986], [9.676, 7.157, 17.275], [3.472, 1.845, 20.126], [1.588, 5.56, 20.816], [2.426, 0.33, 22.497], [5.148, 0.33, 22.693], [8.928, 0.328, 24.084], [-0.103, 0.33, 22.689], [1.011, 5.581, 22.98], [5.7, 7.27, 15.792], [4.822, 2.078, 24.51], [6.264, 9.079, 22.983], [7.649, 0.313, 20.396], [5.15, 7.328, 22.692], [8.926, 3.829, 24.087], [7.632, 9.082, 24.458], [7.946, 7.444, 20.413], [2.423, 3.83, 22.499], [10.073, 5.58, 24.508], [8.663, 9.237, 17.436], [6.756, 0.001, 18.644], [6.771, 5.55, 20.625], [6.414, 9.105, 20.868], [0.161, 5.644, 12.077], [4.105, 4.382, 19.472], [4.62, 7.64, 17.555], [9.786, 1.675, 15.08], [1.38, 3.744, 18.709], [4.868, 2.074, 18.375], [3.892, 8.279, 12.853], [5.588, 5.479, 16.874], [6.997, 3.901, 16.003], [5.726, 0.231, 14.975], [9.99, 6.141, 14.812], [2.379, 9.006, 16.887], [4.894, 6.561, 14.023], [1.179, 5.114, 16.632], [5.789, 2.037, 16.37], [1.902, 8.598, 14.337], [2.929, 2.504, 12.662], [6.924, 7.516, 18.688]]}, "run_times": ["melt and quench of 2 cells with the learned potential PET-MAD, 64 runs (166 atoms): 2,287 to 4,981 s each on 4 vCPUs (AMD EPYC, Intel Xeon).", "r²SCAN relaxation, 128 runs (166 atoms): 161 to 1,592 s each on 16 vCPUs (AMD EPYC, Intel Xeon).", "HSE06 single point, 4 runs (166 atoms): 442 to 631 s each on 16 vCPUs (AMD EPYC)."]}